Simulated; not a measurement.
{"step": "Ru(dmpd)2* + H* → Ru(dmpd)* + Hdmpd*", "abbreviations": {"dmpd": "2,4-dimethylpentadienyl, C7H11", "Hdmpd": "2,4-dimethyl-1,3-pentadiene, C7H12"}, "face": "Ru(0001)", "about": "Part of a network of reactions for the thermal atomic layer deposition of Ru on itself. The slab was cut from the crystal at rev-vdW-DF2's lattice (a = 2.711, c = 4.276 Å), and is 6.4 Å thick, with its lowest 50% of atoms held. In rev-vdW-DF2's tests of this slab with Cl, CO and an adatom, a finer k-mesh than the energies' moved an energy of adsorption by up to 0.01 eV (0.5%), a wider cell (where the site was the same) by 0.01 eV (0.6%), and more held layers by 0.07 eV (3.3%), where the percentages are of those energies' mean size.", "method": "Plane-wave PAW DFT in our DFT code. rev-vdW-DF2 made the structures and vibrations, from starts that learned potentials proposed, and r²SCAN+rVV10, optB88-vdW and RPBE are single points on those structures. optB88-vdW is close kin to rev-vdW-DF2, so their agreement shows little, and RPBE has no dispersion, so it binds large fragments too weakly. A star marks what is adsorbed. Each fragment is alone in its cell on a clean face, where a film that grows is crowded and rough. Energies are electronic, with no zero-point energy unless they say so. The slab is Ru100, with its lowest 50 atoms held, in a cell of 1.59 nm² by 27.5 Å, with a dipole correction. Its k-mesh is 2×2 shifted for structures and 3×3 shifted for energies, which are extrapolated from a Gaussian smearing of 0.2 eV. Each energy had a search for lower electronic states. rev-vdW-DF2's also tested for a magnet, and the other methods have spin only where it found one. Wavenumbers are with the slab held still, so by the reduced mass the stretch of a bond to one of its atoms is too low, by up to about half where that atom is much the lighter. Reactants and products are each at their lowest found, and apart, from runs that aren't among those timed here. For a metal complex that any cycle doses, a whole silane, H2, O2, O3 and N2O, that is only among the forms in which it lands from the gas. Atoms count as bonded within 1.22 times the sum of their covalent radii plus 0.1 Å, and hollows of different stacking aren't told apart.", "search": "The learned potential PET-MAD began 64 scans, and refined the lowest. Another learned potential climbed from 32 copies of the lowest tops. A second search began from a low pose of Ru(dmpd)2* that DFT had relaxed. DFT tried 5 of the lowest paths, and a lower one may exist. Moves between sites and conformers are taken to be faster than the step. One calculator jumped between all these structures, which is the likely cause of any warning on its trajectory's energy.", "known_errors": ["Against 15 barriers of small molecules on Ru, Rh, Ir and NiAl, derived from measurements (three are those of functionals that match molecular beams, one of them RPBE), the mean absolute error was 0.41 eV (46% of the mean size) in rev-vdW-DF2, 0.50 (55%) in r²SCAN+rVV10, 0.35 (39%) in optB88-vdW and 0.16 (18%) in RPBE. On average rev-vdW-DF2 put the 7 from the gas 0.56 eV (77%) too low, the 5 splittings on the surface 0.29 eV (31%) too low and the 3 recombinations 0.28 eV (22%) too high. In rev-vdW-DF2, 29 differences between them of over 0.2 eV (0.87 on average) were 58% off, and 86% had the right sign. So rev-vdW-DF2 missed our pass mark (0.2 eV and 25%, with differences under 50% off and 85% right in sign). RPBE met it. Trends between faces are barely tested. No measured case had a halogen, a precursor or a large ligand, or was on Mo or a silicide.", "In all 26 whole reactions that were checked against tabulated enthalpies (of metal halides, carbonyls and RuO₄), all four methods put the way from the gaseous precursor to the film too far uphill, by a mean 1.6 to 1.9 eV a molecule (47% to 57% of the mean size). Their spread doesn't show this error, and how it's shared among the steps is unknown.", "A random 162 steps were searched again on PET-MAD alone, about three times as hard and from another seed. In rev-vdW-DF2 its top was over 0.1 eV lower (about 14% of a typical barrier) in 24, and that much higher in 11. Only 10 of the lower ones were converged saddles that lead to the products, and those were at most 0.5 eV lower.", "As a test of the program alone, VASP made r²SCAN+rVV10 single points on the same structures for 1099 steps of smaller fragments without spin. Its barriers differed from our DFT code's by a mean 0.004 eV (0.6% of their mean size), and by at most 0.03."], "outcome": "On the lowest proposed path DFT couldn't converge this step's saddle, so the barrier is only an estimate, which may be too high or too low. The top is no stationary point: DFT relaxed it with its reacting coordinates held where PET-MAD's path was highest, and with springs on any other bond within the adsorbate that was about to part. Its distances from the slab were held too, as a first relaxation slid away from that point or was otherwise unsound. ", "reaction_energy_eV": {"rev-vdW-DF2": -2.46, "r²SCAN+rVV10": -2.69, "optB88-vdW": -2.31, "RPBE": -1.69, "range": "1.00 eV, 44% of their mean size (0.38 eV without RPBE)", "signs": "agree"}, "in_rev-vdW-DF2": {"apart": {"Ru(dmpd)2*": "C to 1 Ru (×2); C to 3 Ru", "H*": "H to 3 Ru", "Ru(dmpd)*": "Ru to 4 Ru; C to 1 Ru; C to 3 Ru", "Hdmpd*": "C to 2 Ru (×2); C to 1 Ru (×2)"}, "at_the_top": {"bonds_to_the_slab_Å": {"C20–Ru(s)": [2.16], "C30–Ru(s)": [2.19], "C31–Ru(s)": [2.15, 2.21, 2.27], "H32–Ru(s)": [1.95], "H33–Ru(s)": [1.9], "H38–Ru(s)": [1.8, 1.9, 1.95]}, "own_bonds_Å": {"Ru1–C2": 2.15, "Ru1–C5": 2.15, "C2–C5": 1.42, "C5–C6": 1.51, "Ru1–C10": 2.21, "C5–C10": 1.44, "Ru1–C12": 2.2, "C10–C12": 1.42, "Ru1–C13": 2.12, "C12–C13": 1.45, "C12–C16": 1.5, "Ru1–C20": 2.42, "Ru1–H21": 1.95, "C20–H21": 1.16, "Ru1–C23": 2.31, "C20–C23": 1.46, "C23–C24": 1.5, "Ru1–C28": 2.36, "C23–C28": 1.41, "C28–C30": 1.48, "C30–C31": 1.48, "C31–H32": 1.2, "C31–H33": 1.17, "C30–C34": 1.52}, "bader_charge_e": -0.44, "bader_charges_e": {"Ru1": 0.64, "C2": -0.1, "C5": -0.07, "C6": 0.02, "C10": -0.1, "C12": -0.06, "C13": -0.1, "C16": 0.01, "C20": -0.22, "C23": -0.05, "C24": 0.03, "C28": -0.11, "C30": -0.07, "C31": -0.36, "C34": 0.01}, "work_function_eV": {"clean": 5.29, "with_it": 3.96}, "d_band_centre_of_the_bonded_atoms_when_clean_eV": -1.46, "largest_move_of_a_slab_atom_Å": 0.11}}, "notes": ["Ru(dmpd)2* is taken as it lands from the gas, with no full bond from its Ru to the slab. A form with one may be much lower, and may be the one in which it lands on another face.", "Whatever has over nine atoms other than H is in a wider cell than the rest. Each energy is taken against its own cell's clean slab.", "Another path has a saddle in rev-vdW-DF2, at +0.64 eV from this top."], "run_times": ["a search for a fragment's poses with the learned potential PET-MAD (137 atoms): 585 s on 16 vCPUs (AMD EPYC).", "a search for a step's saddles with the learned potential PET-MAD, 2 runs (138 atoms): 5,688 to 7,034 s each on 16 vCPUs (AMD EPYC, Intel Xeon).", "rev-vdW-DF2 search for a saddle and its ends in our DFT code, with the learned potential PET-MAD choosing the steps, 2 runs (138 atoms): 3,599 to 26,557 s each on 16 vCPUs (AMD EPYC, Intel Xeon).", "rev-vdW-DF2 relaxation of a slab in our DFT code (100 atoms): 82 s on 16 vCPUs (AMD EPYC).", "rev-vdW-DF2 single point on a slab in our DFT code, with a search for lower electronic states, 3 runs (100 to 138 atoms): 43 to 2,942 s each on 16 vCPUs (AMD EPYC, Intel Xeon).", "r²SCAN+rVV10 single point on a slab in our DFT code, with a search for lower electronic states, 2 runs (100 to 138 atoms): 330 to 380 s each on 16 vCPUs (AMD EPYC).", "optB88-vdW single point on a slab in our DFT code, with a search for lower electronic states, 2 runs (100 to 138 atoms): 94 to 173 s each on 16 vCPUs (AMD EPYC).", "RPBE single point on a slab in our DFT code, with a search for lower electronic states, 2 runs (100 to 138 atoms): 73 to 194 s each on 16 vCPUs (AMD EPYC).", "searches for saddles and their ends with a learned potential, and not DFT (138 atoms): 26 s on one shared H100.", "rev-vdW-DF2 relaxation of a held top in our DFT code, with the learned potential PET-MAD choosing the steps (138 atoms): 244 s on 16 vCPUs (AMD EPYC).", "rev-vdW-DF2 force constants of an adsorbate by finite differences in our DFT code, 7 runs (138 atoms): 1,215 to 3,133 s each on 16 vCPUs (AMD EPYC, Intel Xeon)."]}